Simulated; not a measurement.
{"formula": "Sc2Zr2Ir3", "space_group": "R-3m", "property": "optical response and colour of a metal", "method": {"name": "r²SCAN", "program": "dft", "known_error": "In our tests on 21 metals, its reflectance near 633 nm missed the measured one by 4 percentage points in the median, but by 19 to 28 in copper, TiN and AuAl₂, and in an earlier test by 38 in VN."}, "notes": ["The spectrum is that of independent particles, without local fields or spin–orbit coupling. The free electrons' damping isn't calculated, but taken as 0.1 eV. The transitions between bands are smeared by 0.1 eV, and their lifetimes, which would smooth peaks and dips, are left out.", "A reflectance is a flat surface's at normal incidence, and the colour is that of its mirror reflection in daylight. They and ε are means over polarisations. The film is free-standing and has that mean ε, and the sunlight is AM1.5G. The sphere is far smaller than the wavelength, and a value for a range is a mean over photon energy. The dip is the lowest clear local minimum from 390 to 750 nm, and its place is only rough.", "The lowest plasmon is taken as the first energy at which ε₁ rises through zero with an ε₂ under 2, or under 5 if that zero is sharp. The strongest peak of energy loss can lie far higher. Over 8 eV ε₁ often grazes zero, so the plasmon can be many eV wide, and another zero could have counted. Its energy hasn't been tested against measurement."], "values": {"unscreened_plasma_energy_of_free_electrons_eV": 4.08, "least_unscreened_plasma_energy_over_polarisations_eV": 3.11, "polarisation_of_plasmon_and_onset": "across c", "lowest_plasmon_eV": 13.55, "interband_onset_eV": null, "reflectance_percent": {"450 nm": 40, "550 nm": 50, "633 nm": 53, "650 nm": 53}, "permittivity_at_633_nm": {"ε1": 6.2, "ε2": 23}, "dip_in_reflectance": {"wavelength_nm": 440, "reflectance_percent": 39}, "interband_ε2": {"0.5 eV": 8.1, "0.75 eV": 9.7, "1 eV": 12, "1.25 eV": 16, "1.5 eV": 21, "2 eV": 22, "3 eV": 13, "5 eV": 14}, "colour_CIELAB": {"L*": 76, "a*": -1, "b*": 9, "C*": 10}, "sunlight_absorbed_by_an_opaque_piece_percent": 51, "daylight_through_a_10_nm_film_percent": 24, "width_of_hyperbolic_range_eV": 0.0, "absorption_of_a_small_sphere_in_water_um2_per_um3": {"400 to 700 nm": 13, "700 to 1350 nm": 4.2}, "mean_interband_ε2_from_800_to_2500_nm": 13}, "structure": {"cell": {"a": 4.574, "c": 22.325}, "sites": [["Sc", "6c", 0, 0, 0.1294], ["Zr", "6c", 0, 0, 0.3802], ["Ir", "3a", 0, 0, 0], ["Ir", "6c", 0, 0, 0.2536]], "relaxed_in": "r²SCAN", "starting_structure": "a calculated one from the Alexandria database"}, "ground_state": {"method": "r²SCAN", "program": "dft", "energy_above_hull_meV_per_atom": 0, "magnetic_order": "none"}, "notes_on_the_results": {"notes": ["The free electrons' plasma energy is 4.08 eV (4.5 across c and 3.1 along c). The plasmon is given for light polarised across c, where the crystal conducts best. That polarisation's ε₁ first rises through zero at 0.86 eV, but with an ε₂ of 13 that is too damped to count as a plasmon. The lowest zero that is sharp, or has little loss, is the plasmon at 13.55 eV.", "Up to 8 eV, the mean ε₂ of the transitions between bands has local peaks of 24 at 1.8 eV and 19 at 4.4 eV. For light polarised across c, the ε₂ of the transitions between bands is already over 1 at 0.3 eV, the lowest energy that is looked at, so no onset is given. A clear window, in which it stays under 1 just above the plasmon, is looked for only where the plasmon lies under 5 eV.", "The absorption of a small sphere of it in water has no strong, clear peak between 0.5 and 5 eV, but rises to 39 μm² per μm³ by 5 eV. The sphere's plasmon needs ε₁ near −3.5 and a small ε₂.", "From 0.59 eV to 0.86 eV, ε₁ is negative for one polarisation and positive for another, and that is the widest of several such stretches. But to count as hyperbolic it has to be larger in size than ε₂ in both, and no such range is 0.05 eV wide. Within that stretch it comes nearest at 0.72 eV, where ε is −12 + 13i across c and 12 + 14i along c."]}, "run_times": {"this_property": ["r²SCAN single point with independent-particle optics (7 atoms, 500 k-points, 124 bands, k·p interpolation between the k-points): 79 s on 4 vCPUs (AMD EPYC)."]}}